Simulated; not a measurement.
{"formula": "GdS", "space_group": "Fm-3m", "property": "Bader charges", "method": {"name": "r²SCAN, with Bader's analysis of the density", "program": "our DFT code", "known_error": "In our tests on over 100 crystals, our DFT code's and VASP's mean charges of an element differed by 0.01 e in the median, and by about 0.3 e at most, in perchlorates, where our DFT code's match a calculation with all the electrons."}, "notes": ["A Bader charge is not an oxidation state: in a salt it's usually smaller, and in an alloy it also counts how the atoms share the space.", "Our own script averages the atoms' charges, and gives any maximum of the density on a bond between two like atoms of a non-metal or metalloid to those atoms.", "Electrons between the atoms, as in an electride, count as an atom's unless the density has a maximum there.", "The remaining notes are on the crystal's structure and ground state.", "r²SCAN can choose the wrong magnetic order in a metal."], "caution": "The crystal's structure or ground state is in some doubt; see the notes after the results.", "structure": {"cell": {"a": 5.59}, "sites": [["Gd", "4a", 0, 0, 0], ["S", "4b", 0.5, 0.5, 0.5]], "relaxed_in": "r²SCAN", "starting_structure": "a calculated one from the Materials Project"}, "values": {"mean_charges_e": {"Gd": 1.61, "S": -1.61}, "mean_basin_volumes_Å3": {"Gd": 17.5, "S": 26.1}}, "ground_state": {"method": "r²SCAN", "program": "our DFT code", "energy_above_hull_meV_per_atom": 0, "magnetic_order": "antiferromagnetic"}, "notes_on_the_results": {"notes": ["The remaining notes are on the crystal's structure and ground state.", "In its magnetic order, a distortion strains the crystal by up to 0.2%, which is averaged out in the structure that is given."]}, "run_times": {"this_property": ["Our DFT code, r²SCAN single point with Bader charges (4 atoms, 2,916 k-points, spin-polarised): 16 s on 16 vCPUs (AMD EPYC)."]}}